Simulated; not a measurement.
{"formula": "SnMo6Se8", "space_group": "R-3", "property": "relaxed structure and formation energy", "method": {"name": "r²SCAN", "program": "dft", "known_error": "On compounds other than oxides and halides in our tests, it missed measured formation enthalpies by 0.06 eV per atom and volumes by 1.6% on average. Its competing phases and elements may have used any of our builds. Put on one zero, their energies agreed within 0.13 meV per atom in nine of ten, but about one magnetic run in fifty ended in another state."}, "notes": ["A learned potential took the relaxation's first steps, and DFT finished it. No distortion of lower symmetry was looked for, except any that an order of spins or orbitals brings, so the crystal may be unstable against one.", "The values with spin–orbit coupling rest on a further run, with no atom moved. All the others leave it out.", "The hull is built from a list of measured and predicted phases of these elements, in the same method. Most of those were relaxed by a learned potential and then loosely by DFT, which in a few left the potential's cell as it was.", "In our tests the cohesive energies of 22 transition metals missed by 0.4 eV per atom on average, and a compound carries its elements' errors in proportion.", "The states at the Fermi level are averaged over about 0.1 eV.", "A label such as Se1 counts that element's sites, in the structure's order.", "The formation energy is relative to grey Sn, bcc Mo and trigonal Se.", "Our list of phases has no other structure of this formula, so none was compared."], "values": {"formation_energy_eV_per_atom": -0.571, "energy_above_hull_meV_per_atom": 28, "cohesive_energy_eV_per_atom": 4.39, "band_gap_eV": 0.0, "states_at_fermi_level_per_eV_per_atom": 0.45, "unenhanced_sommerfeld_coefficient_mJ_per_K2_per_mol_of_atoms": 1.06, "density_g_per_cm3": 6.89, "volume_Å3_per_atom": 21.3, "magnetic_order": "none", "formation_energy_with_spin_orbit_eV_per_atom": -0.568, "band_gap_with_spin_orbit_eV": 0.0, "states_at_fermi_level_with_spin_orbit_per_eV_per_atom": 0.44, "dimensions_of_bonding": 3, "is_polar": false, "nearest_neighbours_Å": {"Mo–Se": 2.52, "Sn–Se": 2.87}, "neighbours": {"Sn": "8 Se (2 at 2.87 and 6 at 3.22 Å, the nearest two 180° apart)", "Mo": "5 Se at 2.52 to 2.76 Å and 4 Mo (2 at 2.66 and 2 at 2.69 Å)", "Se1": "3 Mo at 2.52 Å and 1 Sn at 2.87 Å", "Se2": "4 Mo (2 at 2.58, 1 at 2.65 and 1 at 2.76 Å) and 1 Sn at 3.22 Å"}, "lowest_mixture_of_other_formulas": [{"formula": "MoSe2", "space_group": "R3m", "share_of_atoms": 0.8, "formation_energy_eV_per_atom": -0.749, "structure_is_from": "the Materials Project"}, {"formula": "Mo", "share_of_atoms": 0.133}, {"formula": "Sn", "share_of_atoms": 0.067}], "energy_above_that_mixture_meV_per_atom": 28}, "measured": ["Measured: band gap 0 eV (PbMo6S8 type, a metal, no gap)."], "structure": {"cell": {"a": 9.626, "c": 11.942}, "sites": [["Sn", "3a", 0, 0, 0], ["Mo", "18f", 0.0144, 0.1664, 0.4074], ["Se", "6c", 0, 0, 0.2406], ["Se", "18f", 0.0031, 0.3725, 0.2512]], "relaxed_in": "r²SCAN", "before_relaxation": {"source": "a calculated one from the Materials Project", "space_group": "R-3", "cell": {"a": 9.662, "c": 11.985}, "sites": [["Sn", "3a", 0, 0, 0], ["Mo", "18f", 0.0156, 0.1683, 0.4065], ["Se", "6c", 0, 0, 0.2401], ["Se", "18f", 0.002, 0.3737, 0.2507]]}}, "notes_on_the_results": {"notes": ["Through its 8 Se, Sn shares edges with 6 Mo, and corners with 18 Mo. Through its 5 Se, Mo shares edges with 1 Sn and 5 Mo, and corners with 3 Sn and 4 Mo (Mo–Se–Mo 124 to 134°).", "The relaxed crystal is itself among the listed phases, one from the Materials Project, and the Materials Project or the COD lists a sample in its space group.", "No lower state came from starting with parallel or opposed spins.", "Its Fermi level lies about 0.3 eV below a gap of about 0.9 eV, with 2 holes between them for every 15 atoms."]}, "run_times": {"relaxation_and_ground_state": ["r²SCAN single point, 3 runs (15 atoms): from 16 s (128 k-points, light settings) to 17 s (108 k-points, light settings) on 4 vCPUs (AMD EPYC), summing to 50 s.", "r²SCAN single point, 9 runs: from 7 s to 31 s (both of those: 15 atoms, 108 k-points, spin-polarised, light settings) on 16 vCPUs (AMD EPYC), summing to 2.2 min.", "r²SCAN relaxation (15 atoms, 128 k-points, 7 steps): 17 s on 16 vCPUs (AMD EPYC).", "r²SCAN single point with band energies (15 atoms, 128 k-points, bands at 136 k-points): 21 s on 16 vCPUs (AMD EPYC).", "r²SCAN single point with density of states (15 atoms, 54 k-points, 432-point k-mesh for the density of states): 10 s on 16 vCPUs (AMD EPYC).", "r²SCAN+SOC single point with density of states (15 atoms, 54 k-points, 432-point k-mesh for the density of states): 38 s on 16 vCPUs (AMD EPYC).", "Together these used 61 vCPU-minutes."]}}